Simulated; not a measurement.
{"formula": "SrCa3Mn2O8", "space_group": "P4mm", "property": "effective masses", "method": {"name": "r²SCAN+U without spin–orbit coupling or phonons, as the bare bands' conductivity masses, averaged over each edge's carriers at 300 K", "program": "The DFT code and BoltzTraP2 26.3.1", "known_error": "We have no test on magnets, whose masses depend strongly on the functional and the U."}, "notes": ["A carrier's mass is the harmonic mean over directions.", "The distance to the next band is the least at one k-point, among the states within 0.1 eV of the edge.", "The moments are held in their order, which a real crystal may have lost at 300 K. Another order, even of nearly the same energy, can halve or double a heavy mass.", "Values are capped at 50 mₑ. A heavier mass is only rough, and the interpolation's noise can make it far too light.", "These masses can depend strongly on the U, and with the same U two codes differed by a quarter in one of our tests. Real carriers in such a crystal may hop as small polarons, which are left out.", "The remaining notes are on the crystal's structure and ground state.", "In our tests on oxides, the gap in r²SCAN with a U missed measured ones by 0.5 eV on average, and was about as often too wide as too narrow.", "r²SCAN+U can choose the wrong magnetic order, or give one to a crystal that really has none."], "caution": "Some of these results are doubtful; see the notes after them.", "values": {"electron_mass_mₑ": 0.43, "electron_masses_by_direction_mₑ": {"in the ab plane": 0.29, "along c": "over 50"}, "electron_density_of_states_mass_mₑ": 1.3, "effective_density_of_conduction_states_at_300_K_per_cm3": 3.8e+19, "distance_to_the_next_conduction_band_of_its_spin_eV": 0.01, "hole_mass_mₑ": 1.8, "hole_masses_by_direction_mₑ": {"in the ab plane": 2.9, "along c": 1.0}, "hole_density_of_states_mass_mₑ": 3.3, "effective_density_of_valence_states_at_300_K_per_cm3": 1.5e+20, "distance_to_the_next_valence_band_of_its_spin_eV": 0.0}, "structure": {"cell": {"a": 3.717, "c": 11.996}, "sites": [["Sr", "1a", 0, 0, 0], ["Ca", "1a", 0, 0, 0.2929], ["Ca", "1b", 0.5, 0.5, 0.4995], ["Ca", "1b", 0.5, 0.5, 0.786], ["Mn", "1a", 0, 0, 0.6413], ["Mn", "1b", 0.5, 0.5, 0.1516], ["O", "1a", 0, 0, 0.4817], ["O", "1a", 0, 0, 0.8003], ["O", "1b", 0.5, 0.5, 0.3108], ["O", "1b", 0.5, 0.5, 0.9857], ["O", "2c", 0.5, 0, 0.1535], ["O", "2c", 0.5, 0, 0.6422]], "relaxed_in": "r²SCAN+U (U = 1.7 eV on Mn)", "starting_structure": "a calculated one from the Materials Project"}, "ground_state": {"method": "r²SCAN+U", "program": "dft", "energy_above_hull_meV_per_atom": 14, "magnetic_order": "antiferromagnetic"}, "notes_on_the_results": {"notes": ["Electrons: 0.29 mₑ in the ab plane and over 100000 along c, with a harmonic mean of 0.43. Their density-of-states mass, with all bands and valleys, is 1.33 mₑ. At the edge's own wavevector, the next band of its spin lies 0.02 eV higher. Among the states within 0.1 eV of the edge, that vertical distance falls to about 0.01 eV.", "The gap of these bands, 1.34 eV, is well under HSE06's, 2.48, but HSE06 can overstate the gaps of such compounds, so either may be the nearer.", "The magnetic cell is twice as large as the crystal's primitive cell. That folds the bands, so the next band can be the same one, brought from another wavevector."]}, "run_times": {"this_property": ["r²SCAN+U single point with band energies, 7 runs (28 atoms, 144 k-points, spin-polarised): from 47 s (bands at 1 k-point) to 3.1 min (bands at 320 k-points) on 16 vCPUs (AMD EPYC), summing to 14 min.", "BoltzTraP2, band interpolation and Boltzmann transport (28 atoms, 26 bands, 569 irreducible k-points): 30 s on 4 vCPUs (AMD EPYC).", "Together these used 3.8 vCPU-hours."]}}